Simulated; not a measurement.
{"formula": "Ce3Pu2O9", "space_group": "I-4m2", "property": "magnetic ground state among collinear orders", "method": {"name": "r²SCAN", "program": "dft", "known_error": "On compounds of Ce, Yb and the actinides in our tests, it told rightly whether a magnet has a net moment or is an antiferromagnet in 29 of 41, and gave moments to 30 of 43 that have no magnetic order."}, "notes": ["The moments are spins alone, and a site's is that within a sphere whose radius is about 0.4 of its atom's shortest bond.", "A label such as Ce1 counts that element's sites, in the structure's order.", "The values with spin–orbit coupling rest on a further run, with no atom moved and the spins started along c. All the others leave it out. A small change in an actinide's spin doesn't show that the coupling matters little.", "The polarisation is averaged over about 0.1 eV.", "r²SCAN leaves the 4f electron of trivalent Ce at the Fermi level, which can make an insulator a metal. A partly filled 4f shell has several states in r²SCAN, and a calculation can end in one that is up to 0.1 eV per atom above the lowest.", "A partly filled 5f shell has several states in r²SCAN, and a calculation can end in one that is up to 0.1 eV per atom above the lowest, with another gap and another ranking of the magnetic orders.", "The moments on plutonium are the spins alone, without the orbital moment, which opposes the spin and is usually as large or larger. The real moments on plutonium, and their order, may be quite different, or they may vanish.", "r²SCAN can give a metal moments that are too large, or that the real one lacks, and can choose the wrong order."], "caution": "Some of these results are doubtful; see the notes after them.", "values": {"magnetic_order": "ferromagnetic", "kind_of_order_is_decided_in_this_method": true, "net_moment_μB_per_formula_unit": 10.0, "magnetisation_T": 0.57, "site_moments_μB": {"Ce1": 0.17, "Ce2": 0.27, "Pu": 3.95, "O1": -0.04, "O3": -0.03, "O5": -0.06}, "spin_polarisation_at_fermi_level_percent": 100, "whole_band_gap_of_the_insulating_spin_eV": 2.77, "with_spin_orbit": {"sizes_of_spin_moments_μB": {"Ce": 0.21, "Pu": 3.75}, "net_spin_moment_μB_per_formula_unit": 9.56}, "without_it_on_the_same_k_points": {"sizes_of_spin_moments_μB": {"Ce": 0.24, "Pu": 3.95}, "net_spin_moment_μB_per_formula_unit": 10.0}, "list_of_orders": [{"order": "parallel spins", "energy_meV_per_magnetic_atom": 0}, {"order": "spins opposed in none of the Pu–Pu pairs at 3.87 Å, none at 4.03 Å and all at 10.65 Å", "energy_meV_per_magnetic_atom": 11.4}, {"order": "spins opposed in none of the Pu–Pu pairs at 3.87 Å, all at 4.03 Å and none at 10.65 Å", "energy_meV_per_magnetic_atom": 33}, {"order": "spins opposed in 1/4 of the Pu–Pu pairs at 3.87 Å, 3/4 at 4.03 Å and half at 10.65 Å", "energy_meV_per_magnetic_atom": 35}, {"order": "spins opposed in all of the Pu–Pu pairs at 3.87 Å, half at 4.03 Å and none at 10.65 Å", "energy_meV_per_magnetic_atom": 60}]}, "structure": {"cell": {"a": 3.875, "c": 27.201}, "sites": [["Ce", "2a", 0, 0, 0], ["Ce", "4e", 0, 0, 0.4015], ["Pu", "4e", 0, 0, 0.1958], ["O", "2c", 0, 0.5, 0.25], ["O", "4f", 0, 0.5, 0.0478], ["O", "4f", 0, 0.5, 0.148], ["O", "4f", 0, 0.5, 0.5534], ["O", "4f", 0, 0.5, 0.6576]], "relaxed_in": "r²SCAN", "starting_structure": "a calculated one from the Alexandria database"}, "ground_state": {"method": "r²SCAN", "program": "dft", "energy_above_hull_meV_per_atom": 62}, "notes_on_the_results": {"notes": ["By their coarse meshes of k-points, the list's energies can be several meV off.", "Another structure of this formula, one built by analogy in space group Cm, lies 41 meV per atom below the crystal.", "This is the lowest state found from nine collinear starts. The list's distances and energies, per Pu, are from rougher runs with fewer k-points, on the structure relaxed from parallel spins. With the two compared states relaxed and with the full k-points, the best other state lies 4.1 meV per Pu higher. The list leaves out further states, from +40 up.", "It is a half-metal, with its gap in the minority spin. r²SCAN puts the filled 5f levels of plutonium too high and the empty ones too low, which can close a gap, and then makes its magnetic order and spin polarisation unreliable. Such salts are usually insulators, so the real crystal may well have a gap."]}}